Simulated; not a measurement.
{"property": "capture of carriers at a defect's level", "host": "rock-salt MgO", "formula": "MgO", "space_group": "Fm-3m", "defect": "Os on a site of Mg", "symbol": "Os_Mg", "level": "(+3/+2)", "series": ["Capture at the levels of Os_Mg in rock-salt MgO", "Capture at the (+3/+2) level of Os_Mg in rock-salt MgO, alone and with a neighbouring defect", "Capture at the (+3/+2) level of defects on a site of Mg in rock-salt MgO", "Capture at the (+3/+2) level of Os on a cation's site, in several hosts"], "method": "Every value is calculated by DFT, and not measured, in our plane-wave PAW DFT code. Each is under its method's name: the screened hybrid HSE06; DD-r²SCAN, which is r²SCAN with a share of 1/ε∞ = 0.333 of unscreened exact exchange; the middle-range hybrid HISS; or plain r²SCAN, whose gap is too narrow. The cell has 160 sites, on r²SCAN's lattice, with one mean-value k-point and smooth cutoffs centred on 510 eV (HSE06 and HISS) and 540 eV (DD-r²SCAN and r²SCAN). Each charge's start came from a search of many sites, shapes and spins in r²SCAN and HSE06. HSE06 relaxed those starts. To find two states that a downhill path joins, one charge's structure is then given the other charge and relaxed. Each method relaxed both states at those spins, and followed each along the line through the minima, with closed shells kept unpolarised. Lower electronic states were searched for at both minima's structures, and not at the other points. The points take a looser SCF tolerance than the default, which moved a test's energy by under 0.2 meV. Where the carrier leaves its orbital on the defect, the difference of the two curves is extended as a straight line. Levels have Kumagai and Oba's correction (Phys. Rev. B 89, 195205), and count from that method's own band edges. The ions beyond the cell are added, as a second vibration that a point charge displaces, to the relaxation energies, Huang–Rhys factors, light, barriers and cross-sections. Cross-sections follow Alkauskas, Yan and Van de Walle (Phys. Rev. B 90, 075202), on each method's anharmonic curves. All take HSE06's electron–phonon coupling with the bands within 26 meV of the edge, uncorrected for the cell's charge, and a point charge's Sommerfeld factor at HSE06's harmonic mean mass. That analysis is by our own code. There is no spin–orbit coupling, dispersion term, vibrational entropy or narrowing of the gap by vibrations.", "lab_check": {"result": "This kind missed most of the marks that were set before it was compared with measurements. Only its levels passed. The figures are HSE06's, mostly for Si, Ge and GaN, and no gate oxide or silicon nitride was checked.", "levels": "Passed in HSE06 and DD-r²SCAN, and missed in the other two. 55 of 57 were found, and missed by 0.13 eV on average (10% of the gap), and by up to 0.67. DD-r²SCAN's missed by 0.13, HISS's by 0.18 and r²SCAN's by 0.28. Differences within a host missed by 0.14 eV, which is 90% of their mean size, though those over 0.2 eV had the right sign in 93% of pairs. The only three in oxides (Ga₂O₃ and ZnO) were all about 0.4 eV too shallow (34 to 71% of their depth). HSE06's gaps of GaN and AlN are 8% too narrow, and the other hybrids' 5 to 16% too wide. Oxides' gaps may be further off.", "relaxation_energies": "Missed. 20 were too large by 0.17 eV on average (53% of the measured mean), as an offset and not a factor, and the other hybrids' were larger still. In GaN about 0.07 eV of that comes from how the measured ones are defined. Changes within a host were good to 28%, and those over 0.1 eV had the right sign in 96% of pairs. Ten phonon energies were 37% too low, largely as they leave out the ions beyond the cell.", "light": "Missed. All 16 energies were too low, by 0.45 eV on average (17%; DD-r²SCAN's missed by 12% and HISS's by 11%) and by up to 1.3 in ZnO, though changes over 0.2 eV within a host all had the right sign. Ten widths in GaN were within 11% on average, but their order was unreliable.", "cross_sections": "Missed badly. 30 of 44 got a value. The 16 that release under three times their relaxation energy were off by a median factor of 10, and by up to 10⁵. The other 14 were off by a median factor of about 6,000, and by up to 10¹⁰ or more, nearly all too low, as were all 7 at attractive centres.", "barriers": "Missed. The cross-sections' own had a value for only 11, which missed by 0.02 eV on average, or as much as their size. Of the 16 classical barriers on the curves, 8 were under 0.1 eV, and the rest were 0.12 to 2.3 eV. So a high barrier or a small cross-section here doesn't show that the real capture is slow."}, "known_error": "A random sample, of 69 levels of 25 defects, was repeated in HSE06 in a cell about twice as large, at one k-point. In gaps over 2 eV the levels moved by 0.3% of the gap on average, the relaxation energies by 1.5% of their mean and the barriers by 5% of theirs. In narrower gaps those were 1.3%, 7% and 27%, the last mostly in a few cases. Cross-sections typically moved under twofold, but at worst by over 10⁵ (in Ge). By the later, fuller set of those repeats, about one in nine distances between the minima, and one in seven Huang–Rhys factors, moved by 10% or more. Searching 26 crossings in all coordinates changed their barriers by about 20% of their mean, and lowered 5 by over 0.1 eV. In a small cell, VASP's HSE06 repeated 172 sums of the two relaxation energies to 0.3% of their mean in the wider gaps, and to 0.5% in the narrower. In one more it ended in another electronic state, and was 55% higher. A barrier that rests on an extended curve is rough. Searching 47 defects again, with three times the random moves, found a state that was over 0.1 eV lower at 5 of their 154 stable charges (3%), all in oxides.", "definitions": "Q is the mass-weighted distance along the straight line from the higher charge's minimum (x = 0) to the lower's (x = 1). A charge's relaxation energy is its energy at the other's structure above its own minimum. Its phonon energy is from the cell's curvature along Q about that minimum, and its Huang–Rhys factor counts the phonons in its relaxation. A barrier on the curves is the least classical energy at which the two states meet, with the carrier at its band's edge. Tunnelling or a crossing off the line can make a real activation energy far lower, and a repulsive centre's field adds to it. Marcus's is (released − λ)²/4λ, for the mean relaxation energy λ, where the two are within twofold. A capture is inverted if it releases more than the final charge's relaxation energy. Light's energies are vertical ones, between the level and that band's edge. They're given where they lie in the gap and both charges keep the carrier on the defect, and don't show that it glows. A width is at half height, for a Gaussian. It takes one vibration along the line for all those in the cell, and so is narrower than they would give wherever soft and stiff ones both take part. A cross-section is for direct capture by many phonons alone, into one final structure, and is the coefficient over √(3kT/m), with the density-of-states mass. It leaves out capture through excited or hydrogen-like states, other vibrations, Auger capture and light, so a real one can be far larger. The carrier is taken to be in its band, though many oxides trap holes by themselves. A host's atom between the sites, with an empty site beside it, has sometimes just swung aside by about 1 Å, with its bonds whole. A small v is a vacancy.", "notes_with_values_in_HSE06_unless_they_name_another_method": ["Some of these results are doubtful; see the notes after them."], "band_gap_eV": {"HSE06": 6.54, "DD-r²SCAN": 8.62, "HISS": 7.81, "r²SCAN": 5.69}, "level_above_valence_band_eV": {"HSE06": 1.44, "DD-r²SCAN": 2.4, "HISS": 1.86, "r²SCAN": 0.82}, "distance_between_the_minima_u½Å": {"HSE06": 1.04, "DD-r²SCAN": 1.07, "HISS": 1.05, "r²SCAN": 1.01}, "longest_move_of_an_atom_Å": {"HSE06": 0.09, "DD-r²SCAN": 0.09, "HISS": 0.09, "r²SCAN": 0.09}, "part_of_each_relaxation_energy_from_ions_beyond_the_cell_eV": 0.42, "states": [{"charge": 3, "net_spin_μB": 3, "structure_in_HSE06": "One Os lies on a 6-fold site of Mg, with 6 O at 1.97 Å.", "relaxation_energy_eV": {"HSE06": 1.12, "DD-r²SCAN": 1.2, "HISS": 1.2, "r²SCAN": 1.05}, "phonon_energy_meV": {"HSE06": 76, "DD-r²SCAN": 78, "HISS": 79, "r²SCAN": 74}, "Huang_Rhys_factor": {"HSE06": 14.0, "DD-r²SCAN": 15.0, "HISS": 15.0, "r²SCAN": 13.0}}, {"charge": 2, "net_spin_μB": 2, "structure_in_HSE06": "One Os lies on a 6-fold site of Mg, with 6 O at 1.98 to 2.05 Å.", "relaxation_energy_eV": {"HSE06": 1.13, "DD-r²SCAN": 1.21, "HISS": 1.21, "r²SCAN": 1.07}, "phonon_energy_meV": {"HSE06": 74, "DD-r²SCAN": 75, "HISS": 76, "r²SCAN": 73}, "Huang_Rhys_factor": {"HSE06": 14.0, "DD-r²SCAN": 15.0, "HISS": 15.0, "r²SCAN": 14.0}}], "electron_capture": {"reaction": "Os_Mg(+3) + e⁻ → Os_Mg(+2)", "centre": "attractive", "energy_released_eV": {"HSE06": 5.1, "DD-r²SCAN": 6.23, "HISS": 5.95, "r²SCAN": 4.87}, "barrier_rests_on_an_extended_curve_in": "HSE06, DD-r²SCAN, HISS and r²SCAN", "barrier_on_the_curves_eV": {"HSE06": "over 2.5", "DD-r²SCAN": "over 2.5", "HISS": "over 2.5", "r²SCAN": "over 2.5"}, "Marcus's_barrier_eV": {"HSE06": "over 2.5", "DD-r²SCAN": "over 2.5", "HISS": "over 2.5", "r²SCAN": "over 2.5"}, "emitted_light_eV": {"HSE06": 3.97, "DD-r²SCAN": 5.02, "HISS": 4.74, "r²SCAN": 3.8}, "its_width_at_0_K_eV": {"r²SCAN": 0.67}, "absorbed_light_that_frees_the_carrier_eV": {"HSE06": 6.22, "DD-r²SCAN": 7.43, "HISS": 7.15}, "doubts_on_the_cross_section": "In HSE06 the capture releases over three times its relaxation energy, where one vibration gives far too little, and other routes usually take over. The coupling along the line is very weak, as it is where symmetry forbids it, so other vibrations, or a band just past the edge, may carry the capture. An attractive centre often captures much faster through its hydrogen-like states.", "direct_multiphonon_cross_section_at_300_K_cm²": {"HSE06": "under 1e-24", "DD-r²SCAN": "under 1e-24", "HISS": "under 1e-24", "r²SCAN": "under 1e-24"}, "in_HSE06": {"coupling_eV_per_u½Å": 0.0, "coupling_taken_at": "Os_Mg(+2)", "Sommerfeld_factor_at_300_K": 30.0}}, "hole_capture": {"reaction": "Os_Mg(+2) + h⁺ → Os_Mg(+3)", "centre": "repulsive", "energy_released_eV": {"HSE06": 1.44, "DD-r²SCAN": 2.4, "HISS": 1.86, "r²SCAN": 0.82}, "barrier_on_the_curves_eV": {"HSE06": 0.02, "HISS": 0.09, "r²SCAN": 0.01}, "Marcus's_barrier_eV": {"HSE06": 0.02, "DD-r²SCAN": 0.29, "HISS": 0.09, "r²SCAN": 0.01}, "emitted_light_eV": {"HSE06": 0.32, "DD-r²SCAN": 1.19, "HISS": 0.66}, "its_width_at_0_K_eV": {"DD-r²SCAN": 0.72}, "absorbed_light_that_frees_the_carrier_eV": {"HSE06": 2.57, "DD-r²SCAN": 3.6, "HISS": 3.07, "r²SCAN": 1.89}, "doubts_on_the_cross_section": "The coupling along the line is very weak, as it is where symmetry forbids it, so other vibrations, or a band just past the edge, may carry the capture. The coupling was taken at a minimum beyond the stretch over which the curves follow one orbital, so it may be another orbital's. The coupling is that of one of several orbitals of nearly the same energy, so the carrier's own may differ. A point charge overstates the repulsion of so heavy or weakly screened a carrier.", "direct_multiphonon_cross_section_at_300_K_cm²": {"HSE06": "under 1e-24", "DD-r²SCAN": "under 1e-24", "HISS": "under 1e-24", "r²SCAN": "under 1e-24"}, "in_HSE06": {"coupling_eV_per_u½Å": 0.0002, "coupling_taken_at": "Os_Mg(+3)", "Sommerfeld_factor_at_300_K": 5.8e-06}}, "agreement_between_methods": {"the_level_lies": {"in the gap's lower half": "HSE06, DD-r²SCAN, HISS and r²SCAN"}, "the_lower_barrier_on_the_curves_is": {"the hole's": "HSE06, DD-r²SCAN, HISS and r²SCAN"}, "the_electron's_capture_is": {"inverted": "HSE06, DD-r²SCAN, HISS and r²SCAN"}, "the_hole's_capture_is": {"inverted": "HSE06, DD-r²SCAN and HISS", "not inverted": "r²SCAN"}, "range_of_λ_among_the_hybrids_as_percent_of_its_mean": 7}, "atoms_in_HSE06": {"orbital_that_takes_the_carrier": "By Löwdin's projections at x = 0.5 and one k-point, which can make like atoms differ, it has 69% on Os1 (mostly d), 6% on O1 (mostly p), 6% on O3 (mostly p), 6% on O5 (mostly p) and 6% on O6 (mostly p), and 0% on the half of the atoms that is furthest from the defect.", "bonds_and_near_distances_that_change_most_Å_from_+3_to_+2": ["Mg4–O6 2.333 → 2.208", "O5–Mg3 2.332 → 2.208", "O1–Mg2 2.330 → 2.206", "Mg1–O3 2.330 → 2.206", "O6–Os1 1.966 → 2.053", "O5–Os1 1.966 → 2.053"], "columns": "atom | place at x = 0, in Å from the defect's middle | move to x = 1, in Å | moments at x = 0 and 1, in μB | Bader charges likewise", "nearest_atoms": ["Os1 | 0.00 0.00 0.00 | 0.00 0.00 0.00 | 2.04 1.46 | 2.35 1.94", "O1 | 1.97 0.00 0.00 | 0.09 0.00 0.00 | 0.13 0.04 | -1.45 -1.52", "O2 | 0.00 0.00 1.97 | 0.00 0.00 0.01 | 0.13 0.13 | -1.45 -1.49", "O3 | -1.97 0.00 0.00 | -0.09 0.00 0.00 | 0.13 0.04 | -1.45 -1.52", "O4 | 0.00 0.00 -1.97 | 0.00 0.00 -0.01 | 0.13 0.13 | -1.45 -1.49", "O5 | 0.00 -1.97 0.00 | 0.00 -0.09 0.00 | 0.13 0.04 | -1.45 -1.52", "O6 | 0.00 1.97 0.00 | 0.00 0.09 0.00 | 0.13 0.04 | -1.45 -1.52", "Mg1 | -4.29 0.00 0.00 | 0.04 0.00 0.00 | 0.00 0.00 | 1.74 1.74", "Mg2 | 4.30 0.00 0.00 | -0.04 0.00 0.00 | 0.00 0.00 | 1.74 1.74", "Mg3 | 0.00 -4.30 0.00 | 0.00 0.04 0.00 | 0.00 0.00 | 1.74 1.74", "Mg4 | 0.00 4.30 0.00 | 0.00 -0.04 0.00 | 0.00 0.00 | 1.74 1.74"]}, "curves_in_HSE06": {"columns": "x | Q in u½Å | the cell's energy in eV above its own minimum, of Os_Mg(+3) | of Os_Mg(+2). Brackets mark a point that the curve leaves out, as one charge's electrons are changing their state there or before it, and a dash one that wasn't obtained.", "points": ["-1.76 | -1.83 | 2.617 | –", "-1.32 | -1.37 | 1.414 | –", "-0.88 | -0.92 | 0.612 | –", "-0.44 | -0.46 | 0.148 | (1.409)", "0.00 | 0.00 | 0.000 | (0.706)", "0.25 | 0.26 | 0.046 | 0.402", "0.50 | 0.52 | 0.180 | 0.177", "0.75 | 0.78 | 0.399 | 0.044", "1.00 | 1.04 | 0.700 | 0.000", "1.45 | 1.50 | 1.428 | 0.137", "1.93 | 2.00 | 2.494 | 0.597", "2.43 | 2.52 | (3.574) | 1.399", "2.96 | 3.07 | – | 2.603"]}, "host_crystal": {"primitive_cell_Å": ["2.1019 -2.1019 0.0000", "-2.1019 0.0000 -2.1019", "2.1019 2.1019 0.0000"], "supercell_matrix": [[1, 4, 5], [-1, -2, 3], [3, -2, -1]], "nearest_image_Å": 12.6, "means_over_directions_in_r²SCAN": {"optical_permittivity": 3.01, "static_permittivity": 9.8, "mean_longitudinal_optical_phonon_meV": 89}, "masses_of_one_band_and_valley_in_HSE06": {"electron": {"density_of_states": 0.36, "harmonic_mean": 0.36}, "hole": {"density_of_states": 2.3, "harmonic_mean": 0.86}}}, "notes_on_the_results": {"notes_with_values_in_HSE06_unless_they_name_another_method": ["In HSE06, DD-r²SCAN and HISS the carrier changes its orbital on the defect between the minima. The curves keep to one orbital, so barriers beyond that change are less sure."]}, "run_times": ["HSE06 relaxation and search for lower electronic states in our DFT code, 3 runs (160 atoms): 21 to 40 s each on one H100.", "HSE06 in our DFT code: both charges' relaxations, the points of both curves, and the searches for lower electronic states (160 atoms): 270 s on one H100.", "HSE06 relaxation of the perfect supercell, and band edges in the primitive cell, in our DFT code (160 atoms): 14 s on one H200.", "HSE06 electron–phonon couplings with the band edges in our DFT code (160 atoms): 151 s on one H100.", "DD-r²SCAN in our DFT code: both charges' relaxations, the points of both curves, and the searches for lower electronic states (160 atoms): 378 s on one H100.", "DD-r²SCAN relaxation of the perfect supercell, and band edges in the primitive cell, in our DFT code (160 atoms): 20 s on one H200.", "HISS in our DFT code: both charges' relaxations, the points of both curves, and the searches for lower electronic states (160 atoms): 292 s on one H100.", "HISS relaxation of the perfect supercell, and band edges in the primitive cell, in our DFT code (160 atoms): 35 s on one H200.", "r²SCAN in our DFT code: both charges' relaxations, the points of both curves, and the searches for lower electronic states (160 atoms): 1,069 s on 32 vCPUs (AMD EPYC 9755).", "r²SCAN relaxation of the perfect supercell, and band edges in the primitive cell, in our DFT code (160 atoms): 13 s on 32 vCPUs (AMD EPYC)."]}